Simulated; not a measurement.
{"formula": "AgAlTeSe", "space_group": "I2_12_12_1", "property": "surface energy and band edges", "of": {"face": "(1 0 1)", "terminations": ["Ag, with Se at 0.75 Å beneath it as cut", "Te, with Al at 0.53 Å beneath it as cut"]}, "method": {"name": "r²SCAN+rVV10 on a slab, with HSE06 for the band edges that are marked so", "program": "dft", "known_error": "In our tests on ten faces, ionisation energies were on average 0.4 eV off in HSE06 and 0.8 in r²SCAN, and up to 1.1 and 1.7 too low (MgO), and seven faces' affinities 0.3 and 0.4 eV off on average, and up to 0.9 and 1.2; the surface energy is untested."}, "notes": ["The cut breaks 4.9 Ag–Te (2.76 Å), 2.5 Ag–Se (2.69 Å) and 2.5 Al–Se (2.41 Å) bonds per nm², for the two new faces together.", "The slab's two sides differ, so its energy and stress are their means, and any pair of numbers is in the order of the terminations.", "The slab is bare and stoichiometric. A learned potential (PET-OMat) chose its cut and starting positions, from which r²SCAN+rVV10 relaxed it, with its middle held. A reconstruction may have been missed.", "The remaining notes are on the crystal's structure and ground state.", "r²SCAN+rVV10 puts Cu's and Ag's filled d levels too high, so such a compound's gap is typically 0.6 to 1.1 eV too narrow, and can close.", "With spin–orbit coupling a gap in r²SCAN+rVV10 is usually too narrow, so it needn't be nearer the real one than the gap without."], "caution": "Some of these results are doubtful; see the notes after them.", "values": {"mean_surface_energy_J_per_m2": 0.5, "ionisation_energy_eV": [5.65, 5.77], "electron_affinity_eV": [4.06, 4.18], "ionisation_energy_hse06_eV": [5.94, 6.09], "electron_affinity_hse06_eV": [3.87, 4.02], "mean_tensile_surface_stress_averaged_over_directions_N_per_m": 0.0, "outer_atoms_move_out_from_slab_middle_A": [{"Ag": -1.04}, {"Te": 0.0}]}, "structure": {"cell": {"a": 6.078, "b": 6.281, "c": 11.382}, "sites": [["Ag", "4c", 0, 0.25, 0.1107], ["Al", "4c", 0, 0.25, 0.6164], ["Te", "4a", 0.7328, 0, 0.25], ["Se", "4b", 0.25, 0.9593, 0]], "relaxed_in": "r²SCAN+rVV10", "starting_structure": "a calculated one, made by putting other elements into a structure from the Materials Project or the Crystallography Open Database and relaxing it with the learned potential PET-OMat", "slab": {"atoms": 32, "thickness_A": 21.4, "surface_cell": {"a": 6.28, "b": 7.18, "gamma": 116.0}}}, "ground_state": {"method": "r²SCAN+rVV10", "program": "dft", "energy_above_hull_meV_per_atom": 27, "magnetic_order": "none"}, "notes_on_the_results": {"notes": ["Relaxing forms new Ag–Ag bonds of 2.87 Å.", "It moves Ag atoms by up to 1.2 Å, so the values are of a face that has rearranged, and may no longer end as it was cut.", "The values leave out spin–orbit coupling, which takes the crystal's gap from 1.59 to 1.45 eV, and can move both band edges."]}, "run_times": {"this_property": ["The learned potential PET-OMat, first guess at the structure, which DFT may not use (8 atoms): 8 s on 4 vCPUs (AMD EPYC).", "The learned potential PET-OMat, screening and relaxations of candidate slabs, 3 runs (at most 128 atoms): from 56 s (1 face) to 4.3 min (14 faces) on 16 vCPUs, summing to 6.6 min.", "r²SCAN+rVV10 single point, 9 runs (cell with vacuum): from 20 s (24 atoms, 9 k-points) to 34 s (32 atoms, 12 k-points) on 16 vCPUs (AMD EPYC), summing to 4.0 min.", "r²SCAN+rVV10 single point, 6 runs: from 13 s (8 atoms, 54 k-points) to 30 s (24 atoms, 4 k-points, cell with vacuum) on 4 vCPUs (AMD EPYC), summing to 2.2 min.", "r²SCAN+rVV10 relaxation in a fixed cell, 6 runs (9 k-points, cell with vacuum): from 33 s (24 atoms, 5 steps) to 58 s (40 atoms, 5 steps) on 16 vCPUs (AMD EPYC), summing to 4.1 min.", "r²SCAN+rVV10 single point with band energies, 3 runs (bands at 20 k-points, cell with vacuum): from 55 s (32 atoms, 12 k-points) to 68 s (40 atoms, 9 k-points) on 16 vCPUs (AMD EPYC), summing to 3.0 min.", "r²SCAN+rVV10 single point with band energies, 2 runs (8 atoms, bands at 1 k-point): 10 s (48 k-points) and 12 s (32 k-points) on 4 vCPUs (AMD EPYC).", "HSE06 single point with band energies (8 atoms, 48 k-points, bands at 3 k-points): 38 s on 16 vCPUs (AMD EPYC).", "HSE06 single point, 3 runs (24 atoms, 4 k-points, cell with vacuum): 5.2 to 6.2 min each on 16 vCPUs (AMD EPYC), summing to 18 min.", "Together these used 9.8 vCPU-hours.", "These runs were for 3 cuts of its faces together."]}}